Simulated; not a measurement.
{"material": "amorphous Nb₀.₅Si₀.₅O₁.₉₃N₀.₂₁ on GaN", "family": "amorphous insulators on GaN and silicon carbide", "design": {"channel": "GaN", "host": "Si", "guest": "Nb", "share": 0.5, "nitrogen": 0.1}, "what": "band alignment of amorphous Nb₀.₅Si₀.₅O₁.₉₃N₀.₂₁ on GaN(0001)", "method": "The line-up is the mean of 10 stacks in r²SCAN, and the insulator's edges are the median of 6 vibrating cells in dielectric-dependent PBE0. All were quenched with the learned potential PET-MAD. The channel's edges are HSE06's, with spin–orbit coupling. The code is our DFT code, but for the channel's lattice and spin–orbit shift and the permittivity, which are VASP's. The interfaces are abrupt, with no interlayer. A stack has a gap if r²SCAN gives it over 0.3 eV at its one k-point. The others are averaged in, and the barriers are unsound if they are the majority. The optical permittivity is from r²SCAN in VASP.", "check_against_measurements": {"summary": "Barriers for holes were compared with 18 photoemission values from three groups, mostly of simple oxides on GaN. A change of insulator within one group's values was 0.63 eV off, against 1.03 eV for predicting no change, but among the metal oxides alone it was hardly better than predicting no change. Barriers for electrons failed the same check (1.6 eV off, no better than no change), and oxynitrides, the interface's own dipole and the other properties are unchecked.", "properties": {"barrier for holes": {"bar": "missed, with an error in a change of 0.63 eV, where 0.5 was allowed and predicting no change gives 1.03", "least_change_taken_as_resolved": "0.65 eV"}}, "failed": {"barrier for electrons": "an error in a change of 1.63 eV, against a bar of 0.50 and 1.60 for predicting no change"}}, "known_limit": "Against 12 measured cases on GaN and SiC, ten of this method's conduction edges were within about 0.8 eV, as often high as low. MgO's was about 3 eV too low, and that of an oxide of Al and Ti 1.5 eV too high. So a change in the barrier for electrons between insulators was no better than predicting none.", "caveats": ["By our own rule, a cell is partly crystallised if its cations' strongest Bragg peak is over half a perfect crystal's. Glassy ones have 0.15 to 0.4 of it, and some lie between.", "The hybrid's gaps of these glasses can miss those of real films by about 2 eV either way. Silica's is 9.9 eV against a measured 8.9 (Afanas'ev and Stesmans, 2000), and MgO's barriers on GaN are 2.3 eV for holes and 0.1 for electrons, against a measured 1.2 and 2.8 (Supardan and colleagues, 2019)."], "against_photoemission": "This very pair wasn't compared. In the check's SiO₂ on GaN, the barrier for holes is within 0.1 eV of the median of 2 series of measurements (whose values span 1.2 eV). Nitrogen moves the valence edge, and this design may miss by another amount.", "percent_of_stacks_with_a_gap": 80.0, "channel_gap_ev": 3.154, "values": {"electron_barrier_ev": 1.672, "hole_barrier_ev": 0.702, "insulator_gap_ev": 5.528}, "standard_errors_of_sampling": {"electron_barrier_ev": 0.171, "hole_barrier_ev": 0.227, "insulator_gap_ev": 0.195}, "partly_crystallised_but_counted_with_the_rest": {"stacks": "0 of 10", "cells_of_the_glass": "0 of 6"}, "definitions": "The barrier for holes is the channel's valence edge less the insulator's, and that for electrons is the insulator's conduction edge less the channel's. By our own rule, the glass's valence edge passes over one filled level for every 20 anions, which in oxides usually puts it 0.2 to 0.7 eV under the highest, and with nitrogen can put it further. Its conduction edge passes over up to as many empty levels that are spread over fewer than ten atoms.", "run_times": ["r²SCAN and HSE06 on the channel's crystal in our DFT code (4 atoms): 11 s on 16 vCPUs (Intel Xeon).", "melt, quench and vibrations of the glass with PET-MAD, 6 runs (107 atoms): 1,673 to 2,183 s each on 4 vCPUs (AMD EPYC).", "r²SCAN relaxation of the glass in our DFT code, 6 runs (107 atoms): 275 to 1,195 s each on 16 vCPUs (Intel Xeon).", "levels of the glass in our DFT code, once with HSE06 and twice with dielectric-dependent PBE0, 6 runs (107 atoms): 284 to 1,560 s each on 16 vCPUs (Intel Xeon).", "melt and quench of the insulator on the channel with PET-MAD, 10 runs (290 atoms): 813 to 2,011 s each on 16 vCPUs (AMD EPYC, Intel Xeon).", "r²SCAN relaxation of the stack in our DFT code, 10 runs (380 atoms): 601 to 1,205 s each on 16 vCPUs (Intel Xeon)."]}